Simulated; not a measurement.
{"formula": "K2Cu2UTe4", "space_group": "C2/m", "property": "electric field gradients and quadrupole couplings", "method": {"name": "r²SCAN+rVV10", "program": "dft", "known_error": "In our tests on 74 crystals, none a known magnet or with a U, 83 quadrupole couplings lay typically 10% from the measured ones, but small ones can be far off, and in four salts with nearly degenerate d orbitals Fe's Mössbauer splittings were mostly 1.6 to 3 times too large."}, "notes": ["The gradients are for atoms at rest. Vzz is the tensor's principal value of largest size. A coupling is the size of eQVzz/h, for the isotope's tabulated quadrupole moment Q (Stone, IAEA, INDC(NDS)-0833, 2021). A site's number counts its element's sites in the structure's order.", "Spin–orbit coupling is left out, which can move the gradients at and beside U and Te. In our tests it moved some heavy elements' by next to nothing, and Bi's in Bi₂Se₃ by over half.", "The gradients are those of the magnetic state, whose order, uneven filling of the orbitals or slight distortion can give a site a gradient or an asymmetry that the structure's symmetry forbids. Where it makes a site's atoms differ, the largest is given. An NQR line leaves out the hyperfine field of that order, which would split it.", "The remaining notes are on the crystal's structure and ground state.", "A partly filled 5f shell has several states in r²SCAN, and a calculation can end in one that is up to 0.1 eV per atom above the lowest, with another gap and another ranking of the magnetic orders. In our tests, r²SCAN's volumes for metals with moments on uranium ran from 4% too small to 7% too large.", "DFT can miss strong correlation in the 5f bands of uranium, so the real states at the Fermi level may be quite different.", "The ground state's band edges weren't searched for again with spin–orbit coupling, so its gap with that may be too wide. The ground state's two gaps alone don't show whether spin–orbit coupling has inverted the bands.", "r²SCAN+rVV10 can give a metal moments that are too large, or that the real one lacks, and can choose the wrong order."], "caution": "Some of these results are doubtful; see the notes after them.", "values": {"sites": {"K": {"Vzz_1e21_V_per_m2": -0.63, "asymmetry": 0.1, "isotope": "39K", "quadrupole_coupling_size_MHz": 0.919, "highest_NQR_line_MHz": 0.46}, "Cu": {"Vzz_1e21_V_per_m2": 1.43, "asymmetry": 0.91, "Vzz_axis": "at 24° to its shortest bond (to Te)", "isotope": "63Cu", "quadrupole_coupling_size_MHz": 7.6, "highest_NQR_line_MHz": 4.3}, "U": {"Vzz_1e21_V_per_m2": null}, "Te1": {"Vzz_1e21_V_per_m2": -12.4, "asymmetry": 0.47}, "Te2": {"Vzz_1e21_V_per_m2": 14.8, "asymmetry": 0.2}}}, "structure": {"cell": {"a": 15.728, "b": 4.329, "c": 8.35, "beta": 109.8}, "sites": [["K", "4i", 0.1343, 0, 0.5596], ["Cu", "4i", 0.317, 0, 0.0073], ["U", "2a", 0, 0, 0], ["Te", "4i", 0.2037, 0, 0.1848], ["Te", "4i", 0.4774, 0, 0.2429]], "relaxed_in": "r²SCAN+rVV10", "starting_structure": "a calculated one from the Alexandria database"}, "ground_state": {"method": "r²SCAN+rVV10", "program": "dft", "energy_above_hull_meV_per_atom": 0, "magnetic_order": "antiferromagnetic"}, "notes_on_the_results": {"notes": ["In 10²¹ V/m², Vzz comes out as +8.77 (asymmetry 0.40) at U. That isn't given as a value, since the f shell may be partly filled, and this calculation can't be relied on for which of its orbitals are filled.", "By Löwdin's projections, Cu's d orbitals hold 9.82 electrons, and dxy + dx²−y² − (dxz + dyz)/2 − dz² is +0.02, with z along the axis of Vzz. These counts move charge from anions to cations, so they compare only between sites with like neighbours, and to about 0.03 electron. A positive imbalance makes Vzz more positive, but uneven p orbitals, which aren't counted, often outweigh it.", "At K, Te1 and Te2, a coarser mesh of k-points may change the gradient by up to a quarter, or by 0.04 × 10²¹ V/m² where it is small.", "Where the asymmetry is near 1, Vzz's sign and axis say little.", "The remaining notes are on the crystal's structure and ground state.", "The ground state's moments on uranium are the spins alone, without the orbital moments that spin–orbit coupling brings. The real moments on uranium, and their order, may be quite different, and in many such metals they vanish."]}, "run_times": {"this_property": ["r²SCAN+rVV10 single point with electric field gradients, 2 runs (18 atoms, spin-polarised): 2.3 min (225 k-points) and 2.5 min (400 k-points) on 16 vCPUs (AMD EPYC).", "r²SCAN+rVV10 single point (18 atoms, 240 k-points, spin-polarised): 2.6 min on 16 vCPUs (AMD EPYC).", "Together these used 2.0 vCPU-hours."]}}